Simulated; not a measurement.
{"formula": "Ba4Hf3O10", "space_group": "I4/mmm", "property": "Bader charges", "method": {"name": "r²SCAN, with Bader's analysis of the density", "program": "our DFT code", "known_error": "In our tests on over 100 crystals, our DFT code's and VASP's mean charges of an element differed by 0.01 e in the median, and by about 0.3 e at most, in perchlorates, where our DFT code's match a calculation with all the electrons."}, "notes": ["A Bader charge is not an oxidation state: in a salt it's usually smaller, and in an alloy it also counts how the atoms share the space.", "Our own script averages the atoms' charges, and gives any maximum of the density on a bond between two like atoms of a non-metal or metalloid to those atoms.", "The values leave out spin–orbit coupling.", "The remaining notes are on the crystal's structure and ground state.", "The gap in r²SCAN is typically 20 to 30% too narrow, by our tests."], "values": {"mean_charges_e": {"Ba": 1.56, "Hf": 2.67, "O": -1.42}, "mean_basin_volumes_Å3": {"Ba": 23.1, "Hf": 9.8, "O": 14.1}}, "structure": {"cell": {"a": 4.175, "c": 30.162}, "sites": [["Ba", "4e", 0, 0, 0.2963], ["Ba", "4e", 0, 0, 0.4313], ["Hf", "2a", 0, 0, 0], ["Hf", "4e", 0, 0, 0.1394], ["O", "4c", 0, 0.5, 0], ["O", "4e", 0, 0, 0.0693], ["O", "4e", 0, 0, 0.2082], ["O", "8g", 0, 0.5, 0.1386]], "relaxed_in": "r²SCAN", "starting_structure": "a calculated one from the Alexandria database"}, "ground_state": {"method": "r²SCAN", "program": "our DFT code", "energy_above_hull_meV_per_atom": 0, "magnetic_order": "none"}, "run_times": {"this_property": ["Our DFT code, r²SCAN single point with Bader charges (17 atoms, 243 k-points): 27 s on 4 vCPUs (Intel Xeon)."]}}